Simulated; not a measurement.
{"formula": "Hf3GeO8", "space_group": "P-43m", "property": "lattice thermal conductivity", "of": {"temperature_K": 300}, "method": {"name": "the phonons' Boltzmann equation with three-phonon, four-phonon and isotope scattering, and wave-like tunnelling between branches, on forces from r²SCAN", "program": "The DFT code, phono3py 4.13 and FourPhonon 1.3, with our own scripts for the force constants", "known_error": "In our test of r²SCAN near 300 K on 44 crystals that are bonded in three dimensions, it lay typically 13% above single crystals' measured values and 50% above polycrystals', and one in ten was off by a factor of 2."}, "notes": ["The crystal is taken as perfectly ordered, and any mixing of its elements on one kind of site, as in a solid solution, would usually lower the conductivity, and greatly if their masses differ widely.", "The conductivity is a mean over directions, for the perfect lattice as it is at 0 K, whether or not that survives to this temperature.", "The force constants were fitted to the forces in 62 randomly displaced supercells, with Born charges found by perturbation theory with r²SCAN.", "The strongest bonds set the cubic forces' share, which says little of a loosely held atom.", "The carriers' medians are weighted by the heat that each mode carries, and that of the free path needn't be the product of the other two. These medians follow whichever modes still carry the heat, so more scattering can raise them.", "Branches are counted from the lowest at each wavevector.", "The phonons' mesh has 729 wavevectors, and a listed mode's share of the heat is that of all its equivalent wavevectors together. The modes nearest Γ also stand for the longer waves that the mesh misses, so their shares, and those of the lowest frequencies, depend on the mesh.", "Tunnelling between branches is in the conductivity, and is left out of the shares of the heat and of the medians. Tunnelling isn't calculated again for any figure in grains, with one isotope or without four-phonon scattering.", "The grains' walls are taken to scatter every phonon.", "Wavevectors q are in the reciprocal axes of the conventional cell.", "The values leave out spin–orbit coupling.", "The remaining notes are on the crystal's structure and ground state.", "The gap in r²SCAN is typically 20 to 30% too narrow, by our tests."], "values": {"conductivity_W_per_m_K": 6.8, "isotopically_pure_conductivity_W_per_m_K": 6.8, "conductivity_in_100_nm_grains_W_per_m_K": 4.5, "lattice_thermal_diffusivity_mm2_per_s": 2.4, "isochoric_heat_capacity_MJ_per_m3_K": 2.86, "heat_carriers": {"median_free_path_nm": 38, "median_speed_km_per_s": 3.1, "median_lifetime_ps": 10, "percent_of_heat_capacity_that_carries_half_the_heat": 0.74}, "frequency_below_which_heat_is_carried_cm-1": {"50%": 63, "90%": 258}, "percent_of_heat_by_frequency_cm-1": {"0 to 50": 39, "50 to 100": 33, "100 to 150": 11, "150 to 200": 5, "200 to 250": 2, "250 to 300": 3, "300 to 350": 2, "350 to 400": 2, "over 400": 4}, "percent_of_heat_by_branch": {"1": 20, "2": 26, "3": 27, "4": 3, "5": 2, "6": 6, "7 to 36": 16}, "modes_that_carry_the_most_heat": [{"branch": 3, "at": "q = (1/9, 0, 0)", "equivalent_wavevectors": 6, "frequency_cm-1": 48, "speed_km_per_s": 6.5, "lifetime_ps": 44, "percent_of_heat": 14.1}, {"branch": 2, "at": "q = (1/9, 1/9, 0)", "equivalent_wavevectors": 12, "frequency_cm-1": 37, "speed_km_per_s": 3.5, "lifetime_ps": 42, "percent_of_heat": 6.9}, {"branch": 3, "at": "q = (1/9, 1/9, 0)", "equivalent_wavevectors": 12, "frequency_cm-1": 64, "speed_km_per_s": 5.7, "lifetime_ps": 14, "percent_of_heat": 5.9}, {"branch": 1, "at": "q = (1/9, 1/9, 0)", "equivalent_wavevectors": 12, "frequency_cm-1": 32, "speed_km_per_s": 3.1, "lifetime_ps": 33, "percent_of_heat": 4.1}, {"branch": 2, "at": "q = (1/9, 0, 0)", "equivalent_wavevectors": 6, "frequency_cm-1": 21, "speed_km_per_s": 2.9, "lifetime_ps": 55, "percent_of_heat": 3.4}, {"branch": 1, "at": "q = (1/9, 0, 0)", "equivalent_wavevectors": 6, "frequency_cm-1": 21, "speed_km_per_s": 2.9, "lifetime_ps": 55, "percent_of_heat": 3.4}, {"branch": 2, "at": "q = (2/9, 1/9, 0)", "equivalent_wavevectors": 24, "frequency_cm-1": 53, "speed_km_per_s": 3.3, "lifetime_ps": 13, "percent_of_heat": 2.8}, {"branch": 3, "at": "q = (1/9, 1/9, 1/9)", "equivalent_wavevectors": 8, "frequency_cm-1": 78, "speed_km_per_s": 5.7, "lifetime_ps": 10, "percent_of_heat": 2.6}], "heat_capacity_weighted_anharmonic_linewidth_percent_of_frequency": 2.2, "cubic_forces_at_classical_thermal_displacements_percent_of_harmonic": 11, "four_phonon_percent_of_heat_carrying_phonons_scattering": 5, "tunnelling_percent_of_conductivity": 6}, "structure": {"cell": {"a": 5.036}, "sites": [["Hf", "3c", 0, 0.5, 0.5], ["Ge", "1a", 0, 0, 0], ["O", "4e", 0.2043, 0.2043, 0.2043], ["O", "4e", 0.6997, 0.6997, 0.6997]], "relaxed_in": "r²SCAN", "starting_structure": "a calculated one from the Alexandria database"}, "ground_state": {"method": "r²SCAN", "program": "dft", "energy_above_hull_meV_per_atom": 13, "magnetic_order": "none"}, "notes_on_the_results": {"notes": ["The conductivity would be 6% higher without four-phonon scattering, and 1% lower in the relaxation-time approximation.", "Our own correction for the longest sound waves, which phono3py's mesh samples poorly, gives 15% of the conductivity.", "A separate calculation of its harmonic spectrum, by frozen waves, found no imaginary mode at its own wavevectors."]}, "run_times": {"this_property": ["Drawing of randomly displaced supercells: 1 s on 4 vCPUs (AMD EPYC).", "r²SCAN single point, 34 runs: from 8 s (48 atoms, 12 k-points) to 20 s (60 atoms, 12 k-points) on 16 vCPUs, summing to 7.4 min.", "r²SCAN single point, 32 runs: from 15 s (36 atoms, 2×2×2 k-mesh) to 35 s (48 atoms, 2×2×2 k-mesh) on 4 vCPUs (AMD EPYC), summing to 13 min.", "r²SCAN DFPT permittivity and Born charges with their ground state (12 atoms, 5×5×5 k-mesh, 5×5×5 k-mesh for the density and further k-points of its own for the field's response): 11 s on 4 vCPUs (AMD EPYC).", "phono3py and FourPhonon, phonon Boltzmann transport with three-phonon scattering and randomly sampled four-phonon processes, after a fit of force constants to given forces (12 atoms, 729 three-phonon q-points): 78 s on 16 vCPUs (AMD EPYC).", "Together these used 3.2 vCPU-hours."]}}